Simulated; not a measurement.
{"formula": "IrPt2Ga8", "space_group": "C2/m", "property": "electric field gradients and quadrupole couplings", "method": {"name": "r²SCAN", "program": "dft", "known_error": "These runs use's own PAW data, which differ from the ground state's."}, "notes": ["The gradients are for atoms at rest. Vzz is the tensor's principal value of largest size. A coupling is the size of eQVzz/h, for the isotope's tabulated quadrupole moment Q (Stone, IAEA, INDC(NDS)-0833, 2021). A site's number counts its element's sites in the structure's order.", "Spin–orbit coupling is left out, which can move the gradients at and beside Ir and Pt. In our tests it moved some heavy elements' by next to nothing, and Bi's in Bi₂Se₃ by over half.", "We haven't compared a gradient at Pt with measurement, so the known error doesn't cover it."], "caution": "Some of these results are doubtful; see the notes after them.", "structure": {"cell": {"a": 19.333, "b": 3.12, "c": 6.117, "beta": 103.11}, "sites": [["Ir", "2a", 0, 0, 0], ["Pt", "4i", 0.3352, 0, 0.3534], ["Ga", "4i", 0.0991, 0, 0.3434], ["Ga", "4i", 0.1404, 0, 0.9611], ["Ga", "4i", 0.2756, 0, 0.7097], ["Ga", "4i", 0.4683, 0, 0.2936]], "relaxed_in": "r²SCAN", "starting_structure": "a calculated one from the Alexandria database"}, "values": {"sites": {"Ir": {"Vzz_1e21_V_per_m2": 18.4, "asymmetry": 0.41, "Vzz_axis": "along b", "isotope": "191Ir", "quadrupole_coupling_size_MHz": 364, "highest_NQR_line_MHz": 187}, "Pt": {"Vzz_1e21_V_per_m2": 10.7, "asymmetry": 0.96}, "Ga1": {"Vzz_1e21_V_per_m2": -14.1, "asymmetry": 0.3, "isotope": "69Ga", "quadrupole_coupling_size_MHz": 58.1, "highest_NQR_line_MHz": 29.5}, "Ga2": {"Vzz_1e21_V_per_m2": -5.22, "asymmetry": 0.16, "isotope": "69Ga", "quadrupole_coupling_size_MHz": 21.6, "highest_NQR_line_MHz": 10.8}, "Ga3": {"Vzz_1e21_V_per_m2": -5.02, "asymmetry": 0.23, "isotope": "69Ga", "quadrupole_coupling_size_MHz": 20.7, "highest_NQR_line_MHz": 10.5}, "Ga4": {"Vzz_1e21_V_per_m2": -9.13, "asymmetry": 0.22, "isotope": "69Ga", "quadrupole_coupling_size_MHz": 37.7, "highest_NQR_line_MHz": 19.0}}}, "ground_state": {"method": "r²SCAN", "program": "dft", "energy_above_hull_meV_per_atom": 91, "magnetic_order": "none"}, "notes_on_the_results": {"notes": ["By Löwdin's projections in the DFT code, Ir's d orbitals hold 8.08 electrons, and dxy + dx²−y² − (dxz + dyz)/2 − dz² is +0.04, with z along the axis of Vzz. These counts move charge from anions to cations, so they compare only between sites with like neighbours, and to about 0.03 electron. A positive imbalance makes Vzz more positive, but uneven p orbitals, which aren't counted, often outweigh it.", "The gradient at Pt is what is left of large parts that cancel.", "The gradient at Ir is less sure than the known error says.", "At Pt, Ga1, Ga2, Ga3 and Ga4, a coarser mesh of k-points may change the gradient by up to a quarter, or by 0.04 × 10²¹ V/m² where it is small.", "Where the asymmetry is near 1, Vzz's sign and axis say little."]}, "run_times": {"this_property": ["r²SCAN single point with electric field gradients (11 atoms, 1,260 k-points): 18 s on 16 vCPUs (Intel Xeon).", "r²SCAN single point with electric field gradients on a coarser k-mesh as a check (11 atoms, 480 k-points): 86 s on 4 vCPUs (Intel Xeon).", "r²SCAN single point (11 atoms, 480 k-points): 19 s on 16 vCPUs (AMD EPYC).", "Together these used 16 vCPU-minutes."]}}